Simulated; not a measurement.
{"formula": "BiCu2O2(AsO4)", "space_group": "Pnma", "property": "lattice thermal conductivity", "of": {"temperature_K": 300}, "method": {"name": "the phonons' Boltzmann equation with three-phonon, four-phonon and isotope scattering but none by spins, and wave-like tunnelling between branches, on forces from r²SCAN", "program": "The DFT code, phono3py 4.13 and FourPhonon 1.3, with our own scripts for the force constants", "known_error": "In our test of r²SCAN near 300 K on 44 crystals that are bonded in three dimensions, it lay typically 13% above single crystals' measured values and 50% above polycrystals', and one in ten was off by a factor of 2. None of those was a metal or a magnet, or held hydrogen."}, "notes": ["The crystal is taken as perfectly ordered, and any mixing of its elements on one kind of site, as in a solid solution, would usually lower the conductivity, and greatly if their masses differ widely.", "The conductivity is a mean over directions, for the perfect lattice as it is at 0 K, whether or not that survives to this temperature.", "The force constants were fitted to the forces in 18 randomly displaced supercells, with Born charges found by perturbation theory with PBEsol+U, on the crystal as relaxed in that, with a U of 7 eV on Cu.", "The strongest bonds set the cubic forces' share, which says little of a loosely held atom.", "The carriers' medians are weighted by the heat that each mode carries, and that of the free path needn't be the product of the other two. These medians follow whichever modes still carry the heat, so more scattering can raise them.", "The carriers' speed along a direction is only its part that way, and the figures that name no direction are of the mean.", "Branches are counted from the lowest at each wavevector.", "The phonons' mesh has 105 wavevectors, and a listed mode's share of the heat is that of all its equivalent wavevectors together. The modes nearest Γ also stand for the longer waves that the mesh misses, so their shares, and those of the lowest frequencies, depend on the mesh. The four-phonon rates are sampled at random, so the lifetime and share of a mode that is scattered mostly that way can be far off.", "Tunnelling between branches is in the conductivity, and is left out of the shares of the heat and of the medians.", "An element's sites are numbered in the order in which the structure lists them.", "The heat capacity and the diffusivity too are the vibrations' alone.", "Wavevectors q are in the reciprocal axes of the conventional cell.", "The vibrations are calculated without spin–orbit coupling, which can shift them with such heavy atoms.", "The remaining notes are on the crystal's structure and ground state.", "r²SCAN binds monovalent Cu in oxides too weakly against divalent Cu and the metal, by about 0.1 eV for each Cu atom in our test against measurement. So it makes Cu₂O unstable against CuO and Cu, though the real one is stable.", "r²SCAN can choose the wrong magnetic order, or give one to a crystal that really has none."], "caution": "The crystal's structure or ground state is in some doubt; see the notes after the results.", "values": {"conductivity_W_per_m_K": 2.9, "conductivity_by_axis_W_per_m_K": {"a": 2.1, "b": 4.7, "c": 1.8}, "isotopically_pure_conductivity_W_per_m_K": 2.9, "conductivity_in_100_nm_grains_W_per_m_K": 2.3, "conductivity_by_axis_within_one_100_nm_grain_W_per_m_K": {"a": 1.6, "b": 4.0, "c": 1.4}, "frequency_below_which_heat_is_carried_in_100_nm_grains_cm-1": {"50%": 66, "90%": 280}, "percent_of_heat_by_the_lowest_three_branches_in_100_nm_grains": 37, "lattice_thermal_diffusivity_mm2_per_s": 1.1, "isochoric_heat_capacity_MJ_per_m3_K": 2.58, "heat_carriers": {"median_free_path_nm": 14, "median_speed_km_per_s": 1.9, "median_lifetime_ps": 8.2, "percent_of_heat_capacity_that_carries_half_the_heat": 1.5}, "heat_carriers_along_the_best_direction": {"median_speed_km_per_s": 1.5, "median_lifetime_ps": 5.0, "percent_of_heat_capacity_that_carries_half_the_heat": 2.0}, "heat_carriers_along_the_worst_direction": {"median_speed_km_per_s": 1.6, "median_lifetime_ps": 15, "percent_of_heat_capacity_that_carries_half_the_heat": 0.27}, "frequency_below_which_heat_is_carried_cm-1": {"50%": 50, "90%": 226}, "percent_of_heat_by_frequency_cm-1": {"0 to 50": 50, "50 to 100": 18, "100 to 150": 11, "150 to 200": 9, "200 to 250": 3, "250 to 300": 2, "300 to 350": 1, "350 to 400": 1, "400 to 450": 1, "over 450": 4}, "percent_of_heat_by_branch": {"1": 14, "2": 21, "3": 13, "4": 6, "5": 6, "6": 2, "7 to 120": 39}, "modes_that_carry_the_most_heat": [{"branch": 2, "at": "q = (0, 1/7, 0)", "equivalent_wavevectors": 2, "frequency_cm-1": 21, "speed_km_per_s": 2.3, "lifetime_ps": 60, "percent_of_heat": 3.8}, {"branch": 3, "at": "q = (0, 1/7, 0)", "equivalent_wavevectors": 2, "frequency_cm-1": 49, "speed_km_per_s": 4.0, "lifetime_ps": 20, "percent_of_heat": 3.8}, {"branch": 2, "at": "q = (1/3, 1/7, 0)", "equivalent_wavevectors": 4, "frequency_cm-1": 35, "speed_km_per_s": 2.5, "lifetime_ps": 28, "percent_of_heat": 3.8}, {"branch": 2, "at": "q = (1/3, 1/7, 1/5)", "equivalent_wavevectors": 8, "frequency_cm-1": 42, "speed_km_per_s": 2.2, "lifetime_ps": 15, "percent_of_heat": 2.8}, {"branch": 3, "at": "q = (1/3, 0, 0)", "equivalent_wavevectors": 2, "frequency_cm-1": 34, "speed_km_per_s": 3.1, "lifetime_ps": 21, "percent_of_heat": 2.7}, {"branch": 2, "at": "q = (0, 0, 1/5)", "equivalent_wavevectors": 2, "frequency_cm-1": 22, "speed_km_per_s": 2.4, "lifetime_ps": 40, "percent_of_heat": 2.6}, {"branch": 2, "at": "q = (1/3, 0, 0)", "equivalent_wavevectors": 2, "frequency_cm-1": 23, "speed_km_per_s": 2.5, "lifetime_ps": 31, "percent_of_heat": 2.6}, {"branch": 5, "at": "q = (1/3, 0, 1/5)", "equivalent_wavevectors": 4, "frequency_cm-1": 50, "speed_km_per_s": 2.7, "lifetime_ps": 16, "percent_of_heat": 2.4}], "heat_capacity_weighted_anharmonic_linewidth_percent_of_frequency": 1.9, "cubic_forces_at_classical_thermal_displacements_percent_of_harmonic": 17, "four_phonon_percent_of_heat_carrying_phonons_scattering": 16, "tunnelling_percent_of_conductivity": 14}, "structure": {"cell": {"a": 12.181, "b": 5.248, "c": 7.774}, "sites": [["Bi", "4c", 0.0572, 0.25, 0.148], ["Cu", "4c", 0.1328, 0.25, 0.7252], ["Cu", "4c", 0.3034, 0.25, 0.4589], ["As", "4c", 0.3732, 0.25, 0.9828], ["O", "4c", 0.3775, 0.25, 0.7681], ["O", "4c", 0.4979, 0.25, 0.0714], ["O", "8d", 0.0894, 0.502, 0.8921], ["O", "8d", 0.2001, 0.0064, 0.5617]], "relaxed_in": "r²SCAN", "starting_structure": "a calculated one from the Materials Project"}, "ground_state": {"method": "r²SCAN", "program": "dft", "energy_above_hull_meV_per_atom": 18, "magnetic_order": "antiferromagnetic"}, "notes_on_the_results": {"notes": ["The forces are those of the antiferromagnetic state that was calculated, at 0 K. Its spins then have less symmetry than the crystal, so the fit averages the force constants over their domains, and misses the harmonic forces by 0.4%. Heat that the spins carry is left out, and so is their scattering of phonons. That scattering would lower the lattice's part, above all where the spins are disordered. In our test at 300 K, MnF₂, MnO and MnTe, and NiO and Fe₂O₃ with a U, came out at 0.7 to 1.4 times their measured conductivities, but Cr₂O₃ at 3.4 times.", "The conductivity would be 19% higher without four-phonon scattering, and 2% lower in the relaxation-time approximation.", "Our own correction for the longest sound waves, which phono3py's mesh samples poorly, gives 14% of the conductivity.", "The grains' walls are taken to scatter every phonon. The conductivity in grains includes 0.40 W/(m K) of tunnelling, which was calculated again with the walls' scattering added to the modes' widths. The values by axis within one grain include tunnelling.", "Tunnelling isn't calculated again for the mean values without four-phonon scattering and with one isotope of each element, but is held at 0.39 W/(m K).", "By the fitted force constants, the lowest optical mode at Γ is 43 cm⁻¹, moving the atoms mostly along b, with 90% of its kinetic energy on Bi; and the lowest mode of the waves that double the cell, at q = (1/2, 0, 0), is 30 cm⁻¹, moving the atoms mostly along b, with 58% of its kinetic energy on Bi, 20% on Cu (10% on Cu1) and 13% on O. Under 40 cm⁻¹ the fit can be off by tens of cm⁻¹, and can hide a weak instability. A mode can be low because its atoms are heavy, so these shares needn't show which atom is held most loosely.", "A separate calculation of its harmonic spectrum, by frozen waves, found no imaginary mode at its own wavevectors.", "The remaining notes are on the crystal's structure and ground state.", "In its magnetic order, a distortion shifts atoms by up to 0.02 Å, which is averaged out in the structure that is given.", "Without a U, the gap in r²SCAN of a compound with moments on an open d shell can be several times too narrow."]}, "run_times": {"this_property": ["Drawing of randomly displaced supercells: 6 s on 4 vCPUs (AMD EPYC).", "r²SCAN single point, 22 runs (spin-polarised): from 1.8 min (240 atoms, 4 k-points) to 8.9 min (400 atoms, 4 k-points) on 16 vCPUs (AMD EPYC), summing to 1.8 h.", "PBEsol+U single point, 3 runs (80 atoms, spin-polarised): from 25 s (12 k-points) to 52 s (48 k-points) on 16 vCPUs (AMD EPYC), summing to 1.9 min.", "PBEsol+U search for the lowest filling of the orbitals (80 atoms, 4 k-points, spin-polarised, light settings): 90 s on 4 vCPUs (AMD EPYC).", "PBEsol+U relaxation (80 atoms, 12 k-points, spin-polarised, 7 steps): 53 s on 16 vCPUs (AMD EPYC).", "PBEsol+U single point with band energies, 2 runs (80 atoms, 48 k-points, spin-polarised): 61 s (bands at 5 k-points) and 3.0 min (bands at 55 k-points) on 16 vCPUs (AMD EPYC).", "PBEsol+U DFPT permittivity and Born charges with their ground state (80 atoms, 16 k-points, further k-points of its own for the field's response, spin-polarised): 5.8 min on 16 vCPUs (AMD EPYC).", "phono3py and FourPhonon, phonon Boltzmann transport with three-phonon scattering and randomly sampled four-phonon processes, after a fit of force constants to given forces (40 atoms, 105 three-phonon q-points): 6.9 min on 16 vCPUs (AMD EPYC).", "Together these used 34 vCPU-hours."]}}